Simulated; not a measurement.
{"series": "Fluorite oxides with 2 Gd on cation sites, 1 Ce on cation sites and 1 anion vacancy, in a cell of 32 formula units, stress-free", "what_changes": "the host", "about": "These values are gathered from the members' own records, and the series may have further members that aren't given here. A pair of members is compared in the methods that have both. The methods disagree on it if two put it in opposite orders, each by more than any stated margin, and it's otherwise too close to tell if one is within that margin. Signs are counted likewise. A percentage is null where the mean size is within the margin. Agreement between methods doesn't show that they're right.", "quantities": [{"quantity": "the monoclinic (P2₁/c) phase's energy over the polar phase's, in meV per formula unit", "methods_and_checks": ["DFT, from structures that the learned potential PET-MAD proposed. Each semilocal functional has its own relaxations, and any other method is a single point on those of r²SCAN+rVV10. The nearest checks against measurements follow, for r²SCAN+rVV10. The tetragonal phase's energy over the monoclinic's at 0 K, against the heats of that change in hot HfO2 and ZrO2: 28% too high on 2 values (mark 30%); the change is 98% off. This missed our marks. Whether the dopants with which one lab found a high remanent polarisation (Y, La, Sr, Ba, Nd, Sm and Er) favour polar over monoclinic HfO2, at 6.25%, more than those with a low one (Al, Ga, In, Mg, Co and Ni): 42 of 42 pairs go the right way. This met our marks. The order within either group wasn't tested. Which way HfO2's phases move with more Y, Sr, Ba, Mg or Ce, against experiment: 5 of 6 go the right way. This met our marks. The wrong one is Mg's."], "members": [{"member": "Hf0.5Zr0.5O2", "r²SCAN+rVV10": -15.9, "r²SCAN": -34.2, "PBEsol": -34.4, "LDA": -19.9, "HSE06": -46.8}, {"member": "HfO2", "r²SCAN+rVV10": -21.0, "r²SCAN": -36.5, "PBEsol": -35.7, "LDA": -24.3, "HSE06": -44.3}, {"member": "ZrO2", "r²SCAN+rVV10": -12.9, "r²SCAN": -27.3, "PBEsol": -28.9, "LDA": -15.8, "HSE06": -37.8}], "agreement": {"margin": 2.0, "all methods": {"on_each_member's_sign": {"agree": 3, "disagree": 0}, "on_each_pair's_order": {"agree": 2, "disagree": 1}}, "r²SCAN against r²SCAN+rVV10": {"on_each_member's_sign": {"agree": 3, "disagree": 0}, "on_each_pair's_order": {"agree": 3, "disagree": 0}, "mean_difference": -16.1, "mean_absolute_difference_as_percent_of_the_mean_size": 96.8, "mean_absolute_difference_in_changes_between_members_as_percent_of_their_mean_size": 48.1}, "PBEsol against r²SCAN+rVV10": {"on_each_member's_sign": {"agree": 3, "disagree": 0}, "on_each_pair's_order": {"agree": 2, "disagree": 0, "too_close_to_tell": 1}, "mean_difference": -16.4, "mean_absolute_difference_as_percent_of_the_mean_size": 98.8, "mean_absolute_difference_in_changes_between_members_as_percent_of_their_mean_size": 46.9}, "LDA against r²SCAN+rVV10": {"on_each_member's_sign": {"agree": 3, "disagree": 0}, "on_each_pair's_order": {"agree": 3, "disagree": 0}, "mean_difference": -3.4, "mean_absolute_difference_as_percent_of_the_mean_size": 20.5, "mean_absolute_difference_in_changes_between_members_as_percent_of_their_mean_size": 13.6}, "HSE06 against r²SCAN+rVV10": {"on_each_member's_sign": {"agree": 3, "disagree": 0}, "on_each_pair's_order": {"agree": 2, "disagree": 1}, "mean_difference": -26.4, "mean_absolute_difference_as_percent_of_the_mean_size": 158.8, "mean_absolute_difference_in_changes_between_members_as_percent_of_their_mean_size": 93.8}}}, {"quantity": "the tetragonal (P4₂/nmc) phase's energy over the polar phase's, in meV per formula unit", "methods_and_checks": ["DFT, from structures that the learned potential PET-MAD proposed. Each semilocal functional has its own relaxations, and any other method is a single point on those of r²SCAN+rVV10. The nearest checks against measurements follow, for r²SCAN+rVV10. The tetragonal phase's energy over the monoclinic's at 0 K, against the heats of that change in hot HfO2 and ZrO2: 28% too high on 2 values (mark 30%); the change is 98% off. This missed our marks. Whether the dopants with which one lab found a high remanent polarisation (Y, La, Sr, Ba, Nd, Sm and Er) favour polar over monoclinic HfO2, at 6.25%, more than those with a low one (Al, Ga, In, Mg, Co and Ni): 42 of 42 pairs go the right way. This met our marks. The order within either group wasn't tested. Which way HfO2's phases move with more Y, Sr, Ba, Mg or Ce, against experiment: 5 of 6 go the right way. This met our marks. The wrong one is Mg's."], "members": [{"member": "Hf0.5Zr0.5O2", "r²SCAN+rVV10": 13.2, "r²SCAN": 17.8, "PBEsol": 10.6, "LDA": -4.1, "HSE06": 15.7}, {"member": "HfO2", "note": "Its own record lists a doubt. Of the Hf and Zr that could have eight bonds in the tetragonal cell, fewer keep them in r²SCAN (43%) than in r²SCAN+rVV10 (71%). So that cell has distorted there, and part of the difference between the functionals is one of structure.", "r²SCAN+rVV10": 32.5, "PBEsol": 27.6, "LDA": 18.7, "HSE06": 29.2}, {"member": "ZrO2", "r²SCAN+rVV10": -4.8, "r²SCAN": 1.7, "PBEsol": -5.8, "LDA": -24.9, "HSE06": 1.4}]}, {"quantity": "the polar phase's gap, in eV", "methods_and_checks": ["DFT, from structures that the learned potential PET-MAD proposed. Each semilocal functional has its own relaxations, and any other method is a single point on those of r²SCAN+rVV10. The gap counts a defect's level. The nearest checks against measurements follow. The HSE06 gap, against a film of Hf0.5Zr0.5O2: 6% too high on 1 value (mark 10%). This met our marks."], "members": [{"member": "Hf0.5Zr0.5O2", "r²SCAN+rVV10": 2.04, "r²SCAN": 2.02, "PBEsol": 1.8, "LDA": 1.84, "HSE06": 3.58}, {"member": "HfO2", "r²SCAN+rVV10": 2.02, "r²SCAN": 1.99, "PBEsol": 1.78, "LDA": 1.81, "HSE06": 3.56}, {"member": "ZrO2", "r²SCAN+rVV10": 2.06, "r²SCAN": 2.04, "PBEsol": 1.83, "LDA": 1.86, "HSE06": 3.6}], "agreement": {"margin": 0.03, "all methods": {"on_each_member's_sign": {"agree": 3, "disagree": 0}, "on_each_pair's_order": {"agree": 1, "disagree": 0, "too_close_to_tell": 2}}, "r²SCAN against r²SCAN+rVV10": {"on_each_member's_sign": {"agree": 3, "disagree": 0}, "on_each_pair's_order": {"agree": 1, "disagree": 0, "too_close_to_tell": 2}, "mean_difference": -0.0233, "mean_absolute_difference_as_percent_of_the_mean_size": 1.1, "mean_absolute_difference_in_changes_between_members_as_percent_of_their_mean_size": null}, "PBEsol against r²SCAN+rVV10": {"on_each_member's_sign": {"agree": 3, "disagree": 0}, "on_each_pair's_order": {"agree": 1, "disagree": 0, "too_close_to_tell": 2}, "mean_difference": -0.237, "mean_absolute_difference_as_percent_of_the_mean_size": 11.6, "mean_absolute_difference_in_changes_between_members_as_percent_of_their_mean_size": null}, "LDA against r²SCAN+rVV10": {"on_each_member's_sign": {"agree": 3, "disagree": 0}, "on_each_pair's_order": {"agree": 1, "disagree": 0, "too_close_to_tell": 2}, "mean_difference": -0.203, "mean_absolute_difference_as_percent_of_the_mean_size": 10.0, "mean_absolute_difference_in_changes_between_members_as_percent_of_their_mean_size": null}, "HSE06 against r²SCAN+rVV10": {"on_each_member's_sign": {"agree": 3, "disagree": 0}, "on_each_pair's_order": {"agree": 1, "disagree": 0, "too_close_to_tell": 2}, "mean_difference": 1.54, "mean_absolute_difference_as_percent_of_the_mean_size": 75.5, "mean_absolute_difference_in_changes_between_members_as_percent_of_their_mean_size": null}}}, {"quantity": "the barrier to uniform reversal by the tetragonal structure, in meV per formula unit", "methods_and_checks": ["DFT, from structures that the learned potential PET-MAD proposed. Each semilocal functional has its own relaxations, and any other method is a single point on those of r²SCAN+rVV10. A barrier is its top over the starting state, so it leaves out the larger climb from any lower structure on the way. Barriers have no measured values. The nearest checks against measurements follow, for r²SCAN+rVV10. The steepest slope of a uniform reversal's energy against its polarisation, on the route where it's least, against the coercive fields along c of (111) HfO2 films with Ce, Y or Zr: 7.7 times as large on 5 values (mark 50%). This missed our marks. Films switch by nuclei and moving walls."], "members": [{"member": "Hf0.5Zr0.5O2", "r²SCAN+rVV10": 46.8, "r²SCAN": 46.9, "PBEsol": 43.3, "LDA": 38.7, "HSE06": 43.5}, {"member": "HfO2", "r²SCAN+rVV10": 66.0, "r²SCAN": 66.3, "PBEsol": 59.8, "LDA": 56.7, "HSE06": 59.5}, {"member": "ZrO2", "r²SCAN+rVV10": 31.7, "r²SCAN": 31.6, "PBEsol": 30.2, "LDA": 26.1, "HSE06": 29.8}], "agreement": {"margin": 2.0, "all methods": {"on_each_member's_sign": {"agree": 3, "disagree": 0}, "on_each_pair's_order": {"agree": 3, "disagree": 0}}, "r²SCAN against r²SCAN+rVV10": {"on_each_member's_sign": {"agree": 3, "disagree": 0}, "on_each_pair's_order": {"agree": 3, "disagree": 0}, "mean_difference": 0.1, "mean_absolute_difference_as_percent_of_the_mean_size": 0.3, "mean_absolute_difference_in_changes_between_members_as_percent_of_their_mean_size": 1.2}, "PBEsol against r²SCAN+rVV10": {"on_each_member's_sign": {"agree": 3, "disagree": 0}, "on_each_pair's_order": {"agree": 3, "disagree": 0}, "mean_difference": -3.73, "mean_absolute_difference_as_percent_of_the_mean_size": 7.8, "mean_absolute_difference_in_changes_between_members_as_percent_of_their_mean_size": 13.7}, "LDA against r²SCAN+rVV10": {"on_each_member's_sign": {"agree": 3, "disagree": 0}, "on_each_pair's_order": {"agree": 3, "disagree": 0}, "mean_difference": -7.67, "mean_absolute_difference_as_percent_of_the_mean_size": 15.9, "mean_absolute_difference_in_changes_between_members_as_percent_of_their_mean_size": 10.8}, "HSE06 against r²SCAN+rVV10": {"on_each_member's_sign": {"agree": 3, "disagree": 0}, "on_each_pair's_order": {"agree": 3, "disagree": 0}, "mean_difference": -3.9, "mean_absolute_difference_as_percent_of_the_mean_size": 8.1, "mean_absolute_difference_in_changes_between_members_as_percent_of_their_mean_size": 13.4}}}, {"quantity": "the barrier to uniform reversal across the cation planes, in meV per formula unit", "methods_and_checks": ["DFT, from structures that the learned potential PET-MAD proposed. Each semilocal functional has its own relaxations, and any other method is a single point on those of r²SCAN+rVV10. A barrier is its top over the starting state, so it leaves out the larger climb from any lower structure on the way. Barriers have no measured values. The nearest checks against measurements follow, for r²SCAN+rVV10. The steepest slope of a uniform reversal's energy against its polarisation, on the route where it's least, against the coercive fields along c of (111) HfO2 films with Ce, Y or Zr: 7.7 times as large on 5 values (mark 50%). This missed our marks. Films switch by nuclei and moving walls."], "members": [{"member": "Hf0.5Zr0.5O2", "r²SCAN+rVV10": 140.0, "r²SCAN": 149.6, "PBEsol": 143.0, "LDA": 142.6, "HSE06": 167.7}, {"member": "HfO2", "r²SCAN+rVV10": 156.8, "r²SCAN": 166.7, "PBEsol": 158.1, "LDA": 157.7, "HSE06": 182.8}, {"member": "ZrO2", "r²SCAN+rVV10": 129.4, "r²SCAN": 139.3, "PBEsol": 133.1, "LDA": 133.6, "HSE06": 157.3}], "agreement": {"margin": 2.0, "all methods": {"on_each_member's_sign": {"agree": 3, "disagree": 0}, "on_each_pair's_order": {"agree": 3, "disagree": 0}}, "r²SCAN against r²SCAN+rVV10": {"on_each_member's_sign": {"agree": 3, "disagree": 0}, "on_each_pair's_order": {"agree": 3, "disagree": 0}, "mean_difference": 9.8, "mean_absolute_difference_as_percent_of_the_mean_size": 6.9, "mean_absolute_difference_in_changes_between_members_as_percent_of_their_mean_size": 1.1}, "PBEsol against r²SCAN+rVV10": {"on_each_member's_sign": {"agree": 3, "disagree": 0}, "on_each_pair's_order": {"agree": 3, "disagree": 0}, "mean_difference": 2.67, "mean_absolute_difference_as_percent_of_the_mean_size": 1.9, "mean_absolute_difference_in_changes_between_members_as_percent_of_their_mean_size": 8.8}, "LDA against r²SCAN+rVV10": {"on_each_member's_sign": {"agree": 3, "disagree": 0}, "on_each_pair's_order": {"agree": 3, "disagree": 0}, "mean_difference": 2.57, "mean_absolute_difference_as_percent_of_the_mean_size": 1.8, "mean_absolute_difference_in_changes_between_members_as_percent_of_their_mean_size": 12.0}, "HSE06 against r²SCAN+rVV10": {"on_each_member's_sign": {"agree": 3, "disagree": 0}, "on_each_pair's_order": {"agree": 3, "disagree": 0}, "mean_difference": 27.2, "mean_absolute_difference_as_percent_of_the_mean_size": 19.1, "mean_absolute_difference_in_changes_between_members_as_percent_of_their_mean_size": 6.9}}}, {"quantity": "the barrier on the lowest free path found, in meV per formula unit", "methods_and_checks": ["DFT, from structures that the learned potential PET-MAD proposed. Each semilocal functional has its own relaxations, and any other method is a single point on those of r²SCAN+rVV10. A barrier is its top over the starting state, so it leaves out the larger climb from any lower structure on the way. On a free path the rows of atoms needn't reverse in step, so its barrier depends on the cell's size. The main method is r²SCAN+rVV10. The other methods have only the saddle that is highest in the main one. Barriers have no measured values. The nearest checks against measurements follow, for r²SCAN+rVV10. The steepest slope of a uniform reversal's energy against its polarisation, on the route where it's least, against the coercive fields along c of (111) HfO2 films with Ce, Y or Zr: 7.7 times as large on 5 values (mark 50%). This missed our marks. Films switch by nuclei and moving walls."], "members": [{"member": "Hf0.5Zr0.5O2", "r²SCAN+rVV10": 34.8, "r²SCAN": 34.3, "PBEsol": 32.6, "LDA": 30.7, "HSE06": 32.6}, {"member": "HfO2", "r²SCAN": 53.6, "PBEsol": 49.1, "LDA": 47.1, "HSE06": 48.2}, {"member": "ZrO2", "r²SCAN+rVV10": 27.4, "r²SCAN": 26.3, "PBEsol": 26.3, "LDA": 25.7, "HSE06": 25.2}]}, {"quantity": "the polarisation that reverses by the tetragonal structure, in μC/cm²", "methods_and_checks": ["DFT, from structures that the learned potential PET-MAD proposed. Each semilocal functional has its own relaxations, and any other method is a single point on those of r²SCAN+rVV10. The nearest checks against measurements follow, for r²SCAN+rVV10. The polarisation by the tetragonal route, against spontaneous ones inferred from Y-doped HfO2 films: 12% off on 3 values (mark 20%). This met our marks. That polarisation, against √3 times the remanent one of (111) HfO2 films with Ce, Y or Zr: 2.1 times as large on 5 values (mark 20%); the changes are 46% off; 2 of 2 go the right way. This missed our marks. A remanent value counts only the part of a film that is polar and switches."], "members": [{"member": "Hf0.5Zr0.5O2", "r²SCAN+rVV10": 46.2, "r²SCAN": 44.6, "PBEsol": 46.7, "LDA": 47.8}, {"member": "HfO2", "r²SCAN+rVV10": 47.1, "r²SCAN": 45.4, "PBEsol": 47.3, "LDA": 49.3}, {"member": "ZrO2", "r²SCAN+rVV10": 44.1, "r²SCAN": 42.8, "PBEsol": 45.0, "LDA": 44.5}], "agreement": {"margin": 0.3, "all methods": {"on_each_member's_sign": {"agree": 3, "disagree": 0}, "on_each_pair's_order": {"agree": 3, "disagree": 0}}, "r²SCAN against r²SCAN+rVV10": {"on_each_member's_sign": {"agree": 3, "disagree": 0}, "on_each_pair's_order": {"agree": 3, "disagree": 0}, "mean_difference": -1.53, "mean_absolute_difference_as_percent_of_the_mean_size": 3.3, "mean_absolute_difference_in_changes_between_members_as_percent_of_their_mean_size": 13.3}, "PBEsol against r²SCAN+rVV10": {"on_each_member's_sign": {"agree": 3, "disagree": 0}, "on_each_pair's_order": {"agree": 3, "disagree": 0}, "mean_difference": 0.533, "mean_absolute_difference_as_percent_of_the_mean_size": 1.2, "mean_absolute_difference_in_changes_between_members_as_percent_of_their_mean_size": 23.3}, "LDA against r²SCAN+rVV10": {"on_each_member's_sign": {"agree": 3, "disagree": 0}, "on_each_pair's_order": {"agree": 3, "disagree": 0}, "mean_difference": 1.4, "mean_absolute_difference_as_percent_of_the_mean_size": 3.1, "mean_absolute_difference_in_changes_between_members_as_percent_of_their_mean_size": 60.0}}}, {"quantity": "the polarisation that reverses across the cation planes, in μC/cm²", "methods_and_checks": ["DFT, from structures that the learned potential PET-MAD proposed. Each semilocal functional has its own relaxations, and any other method is a single point on those of r²SCAN+rVV10. The nearest checks against measurements follow, for r²SCAN+rVV10. The polarisation by the tetragonal route, against spontaneous ones inferred from Y-doped HfO2 films: 12% off on 3 values (mark 20%). This met our marks. That polarisation, against √3 times the remanent one of (111) HfO2 films with Ce, Y or Zr: 2.1 times as large on 5 values (mark 20%); the changes are 46% off; 2 of 2 go the right way. This missed our marks. A remanent value counts only the part of a film that is polar and switches."], "members": [{"member": "Hf0.5Zr0.5O2", "r²SCAN+rVV10": 67.7, "r²SCAN": 69.0, "PBEsol": 67.9, "LDA": 68.0}, {"member": "HfO2", "r²SCAN+rVV10": 68.4, "r²SCAN": 69.6, "PBEsol": 68.5, "LDA": 68.4}, {"member": "ZrO2", "r²SCAN+rVV10": 68.1, "r²SCAN": 69.4, "PBEsol": 68.2, "LDA": 68.6}], "agreement": {"margin": 0.3, "all methods": {"on_each_member's_sign": {"agree": 3, "disagree": 0}, "on_each_pair's_order": {"agree": 1, "disagree": 0, "too_close_to_tell": 2}}, "r²SCAN against r²SCAN+rVV10": {"on_each_member's_sign": {"agree": 3, "disagree": 0}, "on_each_pair's_order": {"agree": 2, "disagree": 0, "too_close_to_tell": 1}, "mean_difference": 1.27, "mean_absolute_difference_as_percent_of_the_mean_size": 1.9, "mean_absolute_difference_in_changes_between_members_as_percent_of_their_mean_size": 14.3}, "PBEsol against r²SCAN+rVV10": {"on_each_member's_sign": {"agree": 3, "disagree": 0}, "on_each_pair's_order": {"agree": 1, "disagree": 0, "too_close_to_tell": 2}, "mean_difference": 0.133, "mean_absolute_difference_as_percent_of_the_mean_size": 0.2, "mean_absolute_difference_in_changes_between_members_as_percent_of_their_mean_size": 14.3}, "LDA against r²SCAN+rVV10": {"on_each_member's_sign": {"agree": 3, "disagree": 0}, "on_each_pair's_order": {"agree": 2, "disagree": 0, "too_close_to_tell": 1}, "mean_difference": 0.267, "mean_absolute_difference_as_percent_of_the_mean_size": 0.4, "mean_absolute_difference_in_changes_between_members_as_percent_of_their_mean_size": 71.4}}}]}